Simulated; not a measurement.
{"formula": "Ag2ScF6", "space_group": "Pnnm", "property": "relaxed structure and formation energy", "method": {"name": "r²SCAN", "program": "dft", "known_error": "On oxides and halides in our tests, it missed measured formation enthalpies by 0.07 eV per atom and volumes by 1% on average. Its competing phases and elements may have used any of our builds. Put on one zero, their energies agreed within 0.13 meV per atom in nine of ten, but about one magnetic run in fifty ended in another state."}, "notes": ["A learned potential took the relaxation's first steps, and DFT finished it. No distortion of lower symmetry was looked for, except any that an order of spins or orbitals brings, so the crystal may be unstable against one.", "The hull is built from a list of measured and predicted phases of these elements, in the same method. Most of those were relaxed by a learned potential and then loosely by DFT, which in a few left the potential's cell as it was.", "In our tests the cohesive energies of 22 transition metals missed by 0.4 eV per atom on average, and a compound carries its elements' errors in proportion.", "A label such as F1 counts that element's sites, in the structure's order.", "The formation energy is relative to fcc Ag, hcp Sc (ferromagnetic in r²SCAN, unlike the real metal; the moments lower that metal by about 40 meV per Sc atom) and F₂ molecules.", "Our list of phases has no other structure of this formula, so none was compared.", "Without a U, r²SCAN can turn an insulating oxide or halide with moments into a metal.", "r²SCAN can give a metal moments that are too large, or that the real one lacks, and can choose the wrong order."], "caution": "Some of these results are doubtful; see the notes after them.", "structure": {"cell": {"a": 5.149, "b": 5.91, "c": 9.569}, "sites": [["Ag", "4e", 0, 0, 0.1896], ["Sc", "2c", 0, 0.5, 0], ["F", "4g", 0.1676, 0.1843, 0], ["F", "8h", 0.2309, 0.6268, 0.1505]], "relaxed_in": "r²SCAN", "before_relaxation": {"source": "a calculated one from the Alexandria database", "space_group": "Pnnm", "cell": {"a": 5.378, "b": 6.035, "c": 9.564}, "sites": [["Ag", "4e", 0, 0, 0.1921], ["Sc", "2c", 0, 0.5, 0], ["F", "4g", 0.1616, 0.1875, 0], ["F", "8h", 0.2258, 0.6236, 0.1516]]}}, "values": {"formation_energy_eV_per_atom": -2.529, "energy_above_hull_meV_per_atom": 69, "cohesive_energy_eV_per_atom": 4.2, "band_gap_eV": 0.0, "states_at_fermi_level_per_eV_per_atom": 0.1, "unenhanced_sommerfeld_coefficient_mJ_per_K2_per_mol_of_atoms": 0.24, "density_g_per_cm3": 4.27, "volume_Å3_per_atom": 16.18, "magnetic_order": "ferromagnetic", "kind_of_order_is_decided_in_this_method": false, "net_moment_μB_per_formula_unit": 1.0, "dimensions_of_bonding": 3, "is_polar": false, "nearest_neighbours_Å": {"Sc–F": 2.01, "Ag–F": 2.2}, "neighbours": {"Ag": "6 F (2 at 2.20, 2 at 2.29 and 2 at 2.53 Å) [AgF₆ octahedron, uneven bonds, angles 69 to 99°]", "Sc": "6 F (4 at 2.01 and 2 at 2.06 Å) [ScF₆ octahedron, angles 85 to 95°]", "F1": "1 Sc at 2.06 Å and 2 Ag at 2.29 Å", "F2": "1 Sc at 2.01 Å and 2 Ag at 2.20 and 2.53 Å"}, "shortest_distances_of_other_pairs_Å": {"Ag–Sc": 3.47, "Ag–Ag": 3.63}, "lowest_mixture_of_other_formulas": [{"formula": "Ag2ScF5", "space_group": "Pnma", "share_of_atoms": 0.444, "formation_energy_eV_per_atom": -2.72, "structure_is_by_analogy": true}, {"formula": "AgF2", "space_group": "Pbca", "share_of_atoms": 0.333, "formation_energy_eV_per_atom": -1.328, "structure_is_from": "the Materials Project"}, {"formula": "ScF3", "space_group": "Pm-3m", "share_of_atoms": 0.222, "formation_energy_eV_per_atom": -4.256, "structure_is_from": "the Materials Project"}], "energy_above_that_mixture_meV_per_atom": 69}, "notes_on_the_results": {"notes": ["The states at the Fermi level are averaged over about 0.1 eV. Its bands overlap so little that this average may be what gives it most of them, so they and the Sommerfeld coefficient are only rough.", "Through its 6 F, Ag shares edges with 1 Ag and 2 Sc, and corners with 4 Ag (Ag–F–Ag 119°) and 2 Sc. Through its 6 F, Sc shares edges with 4 Ag, and corners with 4 Ag.", "The magnetic order is undecided, since the lowest states are too close to rank with confidence.", "Any gap is under 0.05 eV, as the valence and conduction bands touch or nearly do. They are at most 0.04 eV apart."]}, "run_times": {"relaxation_and_ground_state": ["The learned potential PET-MAD, first guess at the structure, which DFT may not use (18 atoms): 11 s on 4 vCPUs (Intel Xeon).", "r²SCAN single point, 2 runs (18 atoms): 12 s (100 k-points, light settings) and 17 s (36 k-points, spin-polarised) on 4 vCPUs (AMD EPYC).", "r²SCAN single point, 27 runs (spin-polarised): from 8 s (18 atoms, 96 k-points, light settings) to 57 s (36 atoms, 192 k-points) on 16 vCPUs (AMD EPYC), summing to 9.6 min.", "r²SCAN relaxation (18 atoms, 144 k-points, spin-polarised, 8 steps): 34 s on 16 vCPUs (AMD EPYC).", "r²SCAN single point with band energies, 3 runs (18 atoms, 384 k-points, spin-polarised): from 24 s (bands at 21 k-points) to 35 s (bands at 165 k-points) on 16 vCPUs (AMD EPYC), summing to 89 s.", "Together these used 3.1 vCPU-hours."]}}